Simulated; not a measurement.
{"formula": "In4SeS5", "space_group": "Pmmn", "property": "lattice thermal conductivity", "of": {"temperature_K": 300}, "method": {"name": "harmonic phonons by finite displacements in r²SCAN+rVV10", "program": "Our DFT code for the forces and phonopy 4.13 for the interpolation, with our own scripts for the force constants and sums", "known_error": "In our tests of r²SCAN, 11 of 136 crystals with a measured structure had an imaginary mode, and in 7 crystals whose lowest mode was at 20i to 73i cm⁻¹, VASP's lay within 9 cm⁻¹ of it."}, "caution": "Some of these results are doubtful; see the notes after them.", "values": {"conductivity_W_per_m_K": null}, "structure": {"origin_choice": 2, "cell": {"a": 7.76, "b": 10.235, "c": 6.12}, "sites": [["In", "4e", 0.25, 0.5095, 0.0135], ["In", "4f", 0.0015, 0.25, 0.5058], ["Se", "2a", 0.25, 0.25, 0.7854], ["S", "2b", 0.25, 0.75, 0.2382], ["S", "8g", 0.004, 0.5639, 0.7522]], "relaxed_in": "r²SCAN+rVV10", "starting_structure": "a calculated one from the Alexandria database"}, "ground_state": {"method": "r²SCAN+rVV10", "program": "our DFT code", "energy_above_hull_meV_per_atom": 69, "magnetic_order": "none"}, "notes_on_the_results": {"notes": ["No conductivity was calculated, since the Boltzmann equation needs every phonon to be real.", "There are imaginary modes at 4 of the 8 wavevectors that were calculated. The lowest calculated mode is 34i cm⁻¹ at Γ. It has 88% of its kinetic energy on In and 11% on S. In moves furthest. So the crystal would distort at 0 K, unless zero-point motion prevents it. Heat can make such a structure stable, which harmonic phonons can't show.", "The remaining notes are on the crystal's structure and ground state.", "At its size, the gap in r²SCAN+rVV10 is typically 20 to 40% too narrow, by our tests, and can be under half the real one."]}, "run_times": {"this_property": ["Our DFT code, r²SCAN+rVV10 single point, 83 runs: from 17 s (20 atoms, 128 k-points) to 4.2 min (40 atoms, 64 k-points) on 16 vCPUs, summing to 1.7 h.", "Our DFT code, r²SCAN DFPT permittivity and Born charges with their ground state (20 atoms, 72 k-points, further k-points of its own for the field's response): 3.0 min on 16 vCPUs (AMD EPYC).", "phonopy, phonon spectrum and thermal properties from given force constants (20 atoms): 7 s on 4 vCPUs (Intel Xeon).", "phonopy, phonon density of states from given force constants (20 atoms): 1 s on 4 vCPUs (Intel Xeon).", "Together these used 29 vCPU-hours."]}}